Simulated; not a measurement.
{"formula": "SrSiF6", "space_group": "R-3m", "property": "electric field gradients and quadrupole couplings", "method": {"name": "r²SCAN", "program": "dft", "known_error": "In our tests on 74 crystals, 83 quadrupole couplings of various elements lay typically 10% from the measured ones, and within 25% four times in five, though small ones can be far off."}, "notes": ["The gradients are for atoms at rest. Vzz is the tensor's principal value of largest size. A coupling is the size of eQVzz/h, for the isotope's tabulated quadrupole moment Q (Stone, IAEA, INDC(NDS)-0833, 2021).", "The remaining notes are on the crystal's structure and ground state.", "The gap of a halide in r²SCAN is typically 25 to 35% too narrow, by our tests."], "caution": "The crystal's structure or ground state is in some doubt; see the notes after the results.", "values": {"sites": {"Sr": {"Vzz_1e21_V_per_m2": 0.61, "asymmetry": 0.0, "Vzz_axis": "along c", "isotope": "87Sr", "quadrupole_coupling_size_MHz": 4.46, "highest_NQR_line_MHz": 0.744}, "Si": {"Vzz_1e21_V_per_m2": -0.27, "asymmetry": 0.0}, "F": {"Vzz_1e21_V_per_m2": 11.7, "asymmetry": 0.39}}}, "structure": {"cell": {"a": 6.968, "c": 6.643}, "sites": [["Sr", "3a", 0, 0, 0], ["Si", "3b", 0, 0, 0.5], ["F", "18h", 0.1129, 0.8871, 0.651]], "relaxed_in": "r²SCAN", "starting_structure": "a calculated one, made by putting other elements into a structure from the Materials Project or the Crystallography Open Database and relaxing it with the learned potential PET-OMat"}, "ground_state": {"method": "r²SCAN", "program": "dft", "energy_above_hull_meV_per_atom": 0, "magnetic_order": "none"}, "notes_on_the_results": {"notes": ["The remaining notes are on the crystal's structure and ground state.", "Learned potentials relaxed some other structures of this formula and put them higher, and DFT didn't calculate them, so one may still be lower."]}, "run_times": {"this_property": ["r²SCAN single point with electric field gradients (8 atoms, 8×8×8 k-mesh): 5 s on 4 vCPUs (AMD EPYC)."]}}